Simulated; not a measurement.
{"material": "amorphous La₀.₉Sc₀.₁O₁.₅ on Ga₂AsP", "family": "amorphous insulators on silicon, germanium and other cubic channels", "design": {"channel": "Ga2AsP", "host": "La", "guest": "Sc", "share": 0.1, "nitrogen": 0}, "what": "one periodic stack of amorphous La₀.₉Sc₀.₁O₁.₅ and Ga₂AsP(001), with two interfaces", "formula": "Ga48La40Sc4As20O78P20", "method": "A stack is periodic, with two abrupt interfaces on Ga₂AsP(001), and has no native oxide, interlayer, hydrogen or fixed charge. Both of the channel's faces end in Ga. The insulator has just enough extra anions to take the electrons of the faces' cut bonds. The channel is an unstrained, ordered cell of eight atoms, and not a random alloy. The insulator was melted and quenched between the faces by the learned potential PET-MAD, with every mass set to 25 u, under restraints that keep the channel whole, its back bonds free of anions, the anions apart and the film unpolarised. Then r²SCAN relaxed it for up to about eight steps at one k-point, with the channel's inner planes held, and lined up the two sides by the potentials at their atoms. The insulator's edges are medians over 6 cells of the glass alone, which PET-MAD quenched and r²SCAN relaxed. They are from PBE0 with 1/ε∞ of exact exchange, in one snapshot of PET-MAD's zero-point and 300 K vibrations. The channel's edges are HSE06's at r²SCAN's lattice, with the valence edge raised as spin–orbit coupling raises r²SCAN's. The code is our DFT code, but for the channel's lattice and spin–orbit shift and the glass's ε∞, which are VASP's.", "check_against_measurements": {"summary": "This method failed its check, against internal photoemission from one group on 12 channels and photoemission from seven groups on silicon. Between channels, a change in the insulator's conduction edge over the channel's valence edge was 0.68 eV off (root mean square), where 0.5 was allowed and predicting no change gives 0.70. A change of insulator was 0.69 eV off for electrons, against 0.64, and 0.87 for holes, against 0.92. Without silica, both were about twice as far off as predicting no change. Against internal photoemission, the conduction edges of insulators other than silica lay 0.5 eV too low on silicon, on average, and 0.5 eV too high on germanium. Barriers for holes were 0.7 eV too high on average, and Al₂O₃'s and HfO₂'s on silicon 0.9 to 2.3 eV too high. Nine of the alloy channels weren't compared, SiGe among them. The channel's gap, which the barrier for electrons subtracts, is unchecked, as are the density, the permittivity and the bonds.", "properties": {}}, "caveats": ["The potential feels no long-range field, and it sets where the ions near the interface end up, and so the interface's dipole. Melting eight pairs again in r²SCAN moved their mean barriers by up to 0.7 eV, and the standard errors leave that out.", "A stack has a gap if r²SCAN gives it over 0.3 eV at its one k-point. The others are averaged in, and the mean is unsound if they are the majority.", "By our own rule, a cell is partly crystallised if its cations' strongest Bragg peak is over half a perfect crystal's. Glassy ones have 0.15 to 0.4 of it, and some lie between.", "The hybrid's gaps of these glasses can miss those of real films by about 2 eV either way. Silica's is 9.9 eV against a measured 8.9 (Afanas'ev and Stesmans, 2000)."], "this_stack": {"electron_barrier_ev": 1.399, "hole_barrier_ev": 1.779, "r2scan_gap_at_one_k_point_ev": 1.892}, "mean_of_all_stacks": {"electron_barrier_ev": 1.452, "hole_barrier_ev": 1.725, "percent_with_a_gap": 90.0}, "partly_crystallised": false, "strongest_bragg_peak_of_the_cations": 0.255, "mean_atom_of_the_channel_faces": {"bonds_to_insulator_anions": 1.938, "bonds_to_insulator_cations": 0.0, "bonds_along_the_face": 0.0, "share_with_under_four_bonds": 0.062}, "largest_force_left_ev_angstrom": 0.127, "quench_ps": 13.8, "structure_from_learned_potential": {"lattice_angstrom": [[11.115, 0.0, 0.0], [0.0, 11.115, 0.0], [0.0, 0.0, 33.623]], "sites_fractional": [["Ga", 0.9982, 0.9931, 0.4097], ["Ga", 0.2738, 0.2822, 0.3961], ["Ga", 0.0176, 0.5348, 0.4164], ["Ga", 0.2282, 0.7451, 0.4127], ["Ga", 0.5282, 0.0044, 0.4127], ["Ga", 0.7338, 0.2436, 0.4172], ["Ga", 0.4848, 0.4683, 0.4177], ["Ga", 0.7817, 0.7746, 0.4174], ["P", 0.1163, 0.3869, 0.3717], ["As", 0.3748, 0.1113, 0.3723], ["P", 0.1239, 0.8741, 0.3698], ["As", 0.3806, 0.6259, 0.3766], ["P", 0.6256, 0.3763, 0.3746], ["As", 0.876, 0.1349, 0.3736], ["P", 0.6346, 0.8706, 0.3731], ["As", 0.878, 0.6322, 0.3723], ["Ga", 0.0037, 0.2518, 0.3303], ["Ga", 0.2427, 0.9973, 0.3291], ["Ga", 0.0039, 0.7501, 0.3292], ["Ga", 0.2499, 0.5073, 0.3309], ["Ga", 0.5071, 0.2491, 0.3312], ["Ga", 0.7494, 0.0043, 0.3314], ["Ga", 0.5067, 0.749, 0.3318], ["Ga", 0.7461, 0.5026, 0.332], ["P", 0.125, 0.125, 0.2893], ["As", 0.375, 0.375, 0.2893], ["P", 0.125, 0.625, 0.2893], ["As", 0.375, 0.875, 0.2893], ["P", 0.625, 0.125, 0.2893], ["As", 0.875, 0.375, 0.2893], ["P", 0.625, 0.625, 0.2893], ["As", 0.875, 0.875, 0.2893], ["Ga", 0.0044, 0.0, 0.2479], ["Ga", 0.2456, 0.25, 0.2479], ["Ga", 0.0044, 0.5, 0.2479], ["Ga", 0.2456, 0.75, 0.2479], ["Ga", 0.5044, 0.0, 0.2479], ["Ga", 0.7456, 0.25, 0.2479], ["Ga", 0.5044, 0.5, 0.2479], ["Ga", 0.7456, 0.75, 0.2479], ["P", 0.125, 0.375, 0.2066], ["As", 0.375, 0.125, 0.2066], ["P", 0.125, 0.875, 0.2066], ["As", 0.375, 0.625, 0.2066], ["P", 0.625, 0.375, 0.2066], ["As", 0.875, 0.125, 0.2066], ["P", 0.625, 0.875, 0.2066], ["As", 0.875, 0.625, 0.2066], ["Ga", 0.0044, 0.25, 0.1653], ["Ga", 0.2456, 0.0, 0.1653], ["Ga", 0.0044, 0.75, 0.1653], ["Ga", 0.2456, 0.5, 0.1653], ["Ga", 0.5044, 0.25, 0.1653], ["Ga", 0.7456, 0.0, 0.1653], ["Ga", 0.5044, 0.75, 0.1653], ["Ga", 0.7456, 0.5, 0.1653], ["P", 0.125, 0.125, 0.124], ["As", 0.375, 0.375, 0.124], ["P", 0.125, 0.625, 0.124], ["As", 0.375, 0.875, 0.124], ["P", 0.625, 0.125, 0.124], ["As", 0.875, 0.375, 0.124], ["P", 0.625, 0.625, 0.124], ["As", 0.875, 0.875, 0.124], ["Ga", 0.004, 0.0035, 0.0828], ["Ga", 0.2453, 0.2512, 0.0829], ["Ga", 0.0074, 0.4975, 0.0806], ["Ga", 0.2482, 0.7488, 0.0811], ["Ga", 0.5061, 0.9986, 0.0836], ["Ga", 0.7483, 0.2492, 0.0827], ["Ga", 0.4982, 0.5084, 0.0828], ["Ga", 0.7524, 0.742, 0.0829], ["P", 0.1392, 0.3768, 0.0358], ["As", 0.3778, 0.1273, 0.0431], ["P", 0.1315, 0.8849, 0.0425], ["As", 0.3802, 0.6332, 0.0346], ["P", 0.626, 0.3841, 0.045], ["As", 0.8827, 0.132, 0.038], ["P", 0.6271, 0.8684, 0.0442], ["As", 0.8844, 0.624, 0.0377], ["Ga", 0.0456, 0.2331, 0.993], ["Ga", 0.239, 0.0191, 0.0007], ["Ga", 0.0032, 0.7824, 0.0], ["Ga", 0.2885, 0.4794, 0.9917], ["Ga", 0.4923, 0.2745, 0.0067], ["Ga", 0.7682, 0.9682, 0.0059], ["Ga", 0.5356, 0.746, 0.9945], ["Ga", 0.7213, 0.5196, 0.0005], ["La", 0.6814, 0.5013, 0.895], ["O", 0.9623, 0.7434, 0.5279], ["O", 0.4344, 0.1582, 0.5196], ["La", 0.898, 0.7624, 0.741], ["La", 0.4425, 0.3937, 0.7894], ["La", 0.1147, 0.5222, 0.7549], ["Sc", 0.4375, 0.2765, 0.9183], ["O", 0.4916, 0.9519, 0.4638], ["O", 0.9361, 0.132, 0.6223], ["O", 0.2291, 0.6463, 0.7089], ["La", 0.6418, 0.8276, 0.817], ["O", 0.2291, 0.8834, 0.8725], ["O", 0.5893, 0.0302, 0.794], ["O", 0.8298, 0.1659, 0.8176], ["Sc", 0.2359, 0.2283, 0.6604], ["O", 0.2326, 0.5332, 0.9436], ["O", 0.0568, 0.4897, 0.8799], ["La", 0.1418, 0.1773, 0.771], ["O", 0.7685, 0.2774, 0.4698], ["O", 0.1872, 0.2201, 0.516], ["La", 0.0887, 0.4807, 0.5865], ["La", 0.4934, 0.2285, 0.5915], ["O", 0.7133, 0.6947, 0.4591], ["La", 0.7746, 0.6108, 0.6472], ["O", 0.2152, 0.9909, 0.744], ["O", 0.7807, 0.3219, 0.7169], ["La", 0.8593, 0.9489, 0.6552], ["La", 0.6343, 0.0891, 0.5001], ["O", 0.6287, 0.3102, 0.7867], ["O", 0.0885, 0.7209, 0.9592], ["La", 0.3442, 0.5261, 0.6712], ["O", 0.3929, 0.3096, 0.6561], ["O", 0.9304, 0.8329, 0.8816], ["La", 0.3419, 0.3659, 0.5057], ["O", 0.692, 0.007, 0.9579], ["La", 0.9495, 0.9451, 0.5025], ["O", 0.654, 0.3081, 0.6285], ["O", 0.6417, 0.6381, 0.9729], ["O", 0.9759, 0.2964, 0.9481], ["O", 0.9338, 0.4647, 0.4557], ["O", 0.9217, 0.5574, 0.7257], ["La", 0.5835, 0.3176, 0.6921], ["La", 0.6301, 0.1614, 0.8469], ["O", 0.8874, 0.8914, 0.4358], ["O", 0.6755, 0.6186, 0.5471], ["O", 0.8608, 0.6095, 0.9176], ["O", 0.0125, 0.3583, 0.7873], ["La", 0.7832, 0.4598, 0.7712], ["O", 0.8194, 0.4772, 0.8395], ["O", 0.9428, 0.1354, 0.5353], ["O", 0.9131, 0.4484, 0.6292], ["O", 0.4535, 0.8028, 0.7836], ["O", 0.9148, 0.4018, 0.5387], ["La", 0.9395, 0.6485, 0.8533], ["La", 0.1125, 0.1098, 0.5791], ["O", 0.709, 0.6675, 0.7691], ["La", 0.2148, 0.8686, 0.6881], ["O", 0.3223, 0.9735, 0.9555], ["O", 0.0878, 0.1361, 0.8416], ["O", 0.4939, 0.3787, 0.8732], ["La", 0.5503, 0.712, 0.7202], ["La", 0.5044, 0.7379, 0.4743], ["Sc", 0.7937, 0.7555, 0.5509], ["O", 0.6222, 0.128, 0.4295], ["O", 0.0728, 0.0626, 0.4534], ["La", 0.8213, 0.2727, 0.584], ["O", 0.8956, 0.0902, 0.7054], ["La", 0.7529, 0.4993, 0.4896], ["O", 0.3918, 0.7029, 0.5276], ["La", 0.281, 0.7637, 0.9291], ["La", 0.4337, 0.019, 0.7486], ["O", 0.5494, 0.6012, 0.6502], ["La", 0.2161, 0.0781, 0.8977], ["La", 0.476, 0.5992, 0.5797], ["O", 0.5794, 0.1228, 0.7114], ["O", 0.8223, 0.7675, 0.609], ["La", 0.2742, 0.7551, 0.8167], ["O", 0.2255, 0.0615, 0.6406], ["O", 0.2695, 0.2751, 0.9019], ["O", 0.4569, 0.4046, 0.5614], ["O", 0.7191, 0.9725, 0.8678], ["O", 0.5287, 0.5118, 0.4682], ["O", 0.4563, 0.1012, 0.8961], ["O", 0.7467, 0.9098, 0.5249], ["La", 0.0084, 0.5169, 0.9493], ["O", 0.5057, 0.8254, 0.947], ["O", 0.8756, 0.8677, 0.9812], ["La", 0.9488, 0.3106, 0.8533], ["O", 0.6599, 0.1791, 0.559], ["O", 0.5505, 0.1954, 0.9618], ["O", 0.4862, 0.4892, 0.7287], ["O", 0.7503, 0.4202, 0.9586], ["O", 0.4209, 0.8615, 0.7], ["O", 0.7561, 0.2781, 0.8898], ["La", 0.2649, 0.4698, 0.8748], ["La", 0.2796, 0.0346, 0.4852], ["O", 0.3386, 0.2205, 0.7761], ["O", 0.0595, 0.6962, 0.7933], ["O", 0.1888, 0.4998, 0.5253], ["O", 0.133, 0.1107, 0.9716], ["O", 0.1285, 0.6367, 0.4392], ["O", 0.2753, 0.5243, 0.8041], ["O", 0.142, 0.2963, 0.7071], ["O", 0.6876, 0.6942, 0.8676], ["O", 0.2691, 0.5774, 0.6112], ["O", 0.0029, 0.847, 0.6834], ["La", 0.9972, 0.2827, 0.4883], ["O", 0.2854, 0.8138, 0.4589], ["La", 0.7511, 0.1194, 0.7539], ["La", 0.9438, 0.2834, 0.6782], ["La", 0.1759, 0.7047, 0.5093], ["O", 0.3611, 0.3599, 0.4333], ["O", 0.1599, 0.9434, 0.5303], ["Sc", 0.5066, 0.0113, 0.9449], ["La", 0.7732, 0.2185, 0.9524], ["La", 0.7591, 0.8151, 0.9211], ["O", 0.826, 0.9095, 0.7849], ["La", 0.9223, 0.9865, 0.8395], ["O", 0.743, 0.7751, 0.6909], ["O", 0.3361, 0.6623, 0.8734], ["O", 0.1487, 0.2984, 0.6132], ["O", 0.4027, 0.3727, 0.9734]]}, "structure_after_r2scan": {"lattice_angstrom": [[11.115, 0.0, 0.0], [0.0, 11.115, 0.0], [0.0, 0.0, 33.623]], "sites_fractional": [["Ga", 0.9927, 0.9893, 0.4089], ["Ga", 0.2738, 0.2788, 0.396], ["Ga", 0.0166, 0.5225, 0.4156], ["Ga", 0.2203, 0.7403, 0.4145], ["Ga", 0.5225, 0.9932, 0.4126], ["Ga", 0.7232, 0.2372, 0.4177], ["Ga", 0.4793, 0.4712, 0.418], ["Ga", 0.7787, 0.7668, 0.4137], ["P", 0.1184, 0.3832, 0.37], ["As", 0.3745, 0.108, 0.372], ["P", 0.1215, 0.8716, 0.3697], ["As", 0.3753, 0.6268, 0.3769], ["P", 0.6211, 0.3748, 0.3747], ["As", 0.8719, 0.1344, 0.3737], ["P", 0.6326, 0.8671, 0.3714], ["As", 0.88, 0.6251, 0.3709], ["Ga", 0.0019, 0.2493, 0.3303], ["Ga", 0.2408, 0.9954, 0.3293], ["Ga", 0.0028, 0.7478, 0.329], ["Ga", 0.2501, 0.5072, 0.3308], ["Ga", 0.5061, 0.248, 0.3314], ["Ga", 0.7472, 0.0029, 0.3315], ["Ga", 0.504, 0.7465, 0.3318], ["Ga", 0.744, 0.4997, 0.3321], ["P", 0.125, 0.125, 0.2893], ["As", 0.375, 0.375, 0.2893], ["P", 0.125, 0.625, 0.2893], ["As", 0.375, 0.875, 0.2893], ["P", 0.625, 0.125, 0.2893], ["As", 0.875, 0.375, 0.2893], ["P", 0.625, 0.625, 0.2893], ["As", 0.875, 0.875, 0.2893], ["Ga", 0.0044, 0.0, 0.2479], ["Ga", 0.2456, 0.25, 0.2479], ["Ga", 0.0044, 0.5, 0.2479], ["Ga", 0.2456, 0.75, 0.2479], ["Ga", 0.5044, 0.0, 0.2479], ["Ga", 0.7456, 0.25, 0.2479], ["Ga", 0.5044, 0.5, 0.2479], ["Ga", 0.7456, 0.75, 0.2479], ["P", 0.125, 0.375, 0.2066], ["As", 0.375, 0.125, 0.2066], ["P", 0.125, 0.875, 0.2066], ["As", 0.375, 0.625, 0.2066], ["P", 0.625, 0.375, 0.2066], ["As", 0.875, 0.125, 0.2066], ["P", 0.625, 0.875, 0.2066], ["As", 0.875, 0.625, 0.2066], ["Ga", 0.0044, 0.25, 0.1653], ["Ga", 0.2456, 0.0, 0.1653], ["Ga", 0.0044, 0.75, 0.1653], ["Ga", 0.2456, 0.5, 0.1653], ["Ga", 0.5044, 0.25, 0.1653], ["Ga", 0.7456, 0.0, 0.1653], ["Ga", 0.5044, 0.75, 0.1653], ["Ga", 0.7456, 0.5, 0.1653], ["P", 0.125, 0.125, 0.124], ["As", 0.375, 0.375, 0.124], ["P", 0.125, 0.625, 0.124], ["As", 0.375, 0.875, 0.124], ["P", 0.625, 0.125, 0.124], ["As", 0.875, 0.375, 0.124], ["P", 0.625, 0.625, 0.124], ["As", 0.875, 0.875, 0.124], ["Ga", 0.003, 0.0039, 0.0829], ["Ga", 0.2442, 0.2512, 0.0829], ["Ga", 0.0064, 0.498, 0.0801], ["Ga", 0.2464, 0.7492, 0.0812], ["Ga", 0.5043, 0.9999, 0.0838], ["Ga", 0.747, 0.2497, 0.0828], ["Ga", 0.4972, 0.5084, 0.0829], ["Ga", 0.7512, 0.7415, 0.0826], ["P", 0.1347, 0.3753, 0.037], ["As", 0.3725, 0.1238, 0.0433], ["P", 0.1272, 0.8828, 0.0429], ["As", 0.3754, 0.6305, 0.0354], ["P", 0.6226, 0.382, 0.0457], ["As", 0.8777, 0.1292, 0.039], ["P", 0.6236, 0.8682, 0.0455], ["As", 0.8791, 0.6207, 0.0371], ["Ga", 0.0348, 0.2322, 0.9952], ["Ga", 0.2305, 0.0186, 0.0002], ["Ga", 0.9973, 0.7807, 0.0001], ["Ga", 0.2798, 0.4772, 0.9924], ["Ga", 0.4864, 0.2728, 0.0078], ["Ga", 0.7634, 0.9661, 0.0063], ["Ga", 0.528, 0.7468, 0.9967], ["Ga", 0.7126, 0.5173, 0.9997], ["La", 0.6635, 0.4931, 0.8937], ["O", 0.9448, 0.7277, 0.5284], ["O", 0.4197, 0.145, 0.5182], ["La", 0.8721, 0.7607, 0.742], ["La", 0.4173, 0.383, 0.7871], ["La", 0.0887, 0.5183, 0.7535], ["Sc", 0.422, 0.2729, 0.9204], ["O", 0.4834, 0.9373, 0.4626], ["O", 0.9082, 0.1177, 0.6211], ["O", 0.2078, 0.6348, 0.7072], ["La", 0.6184, 0.821, 0.8181], ["O", 0.221, 0.8791, 0.8721], ["O", 0.5664, 0.0245, 0.7955], ["O", 0.8103, 0.1622, 0.8166], ["Sc", 0.2144, 0.2072, 0.6604], ["O", 0.2271, 0.5304, 0.944], ["O", 0.0432, 0.4888, 0.879], ["La", 0.1151, 0.1662, 0.7696], ["O", 0.7517, 0.27, 0.4707], ["O", 0.1692, 0.207, 0.519], ["La", 0.0721, 0.4594, 0.5845], ["La", 0.4721, 0.2117, 0.5907], ["O", 0.7189, 0.6799, 0.4549], ["La", 0.7726, 0.5946, 0.6542], ["O", 0.19, 0.9847, 0.743], ["O", 0.7574, 0.3124, 0.7154], ["La", 0.8335, 0.933, 0.6546], ["La", 0.6193, 0.0762, 0.5003], ["O", 0.6055, 0.3056, 0.7877], ["O", 0.0849, 0.7205, 0.9597], ["La", 0.3192, 0.5093, 0.6703], ["O", 0.3702, 0.2888, 0.6543], ["O", 0.9135, 0.8265, 0.8823], ["La", 0.3255, 0.35, 0.5055], ["O", 0.6823, 0.0044, 0.9596], ["La", 0.9331, 0.9234, 0.5007], ["O", 0.6305, 0.2996, 0.6256], ["O", 0.639, 0.6445, 0.9754], ["O", 0.9588, 0.3015, 0.9529], ["O", 0.9288, 0.4413, 0.4514], ["O", 0.8898, 0.5554, 0.7209], ["La", 0.5605, 0.3096, 0.6896], ["La", 0.6093, 0.1581, 0.8476], ["O", 0.8812, 0.885, 0.4328], ["O", 0.6518, 0.6191, 0.5395], ["O", 0.8453, 0.6024, 0.9187], ["O", 0.986, 0.3552, 0.7845], ["La", 0.7591, 0.4521, 0.77], ["O", 0.7984, 0.4723, 0.8383], ["O", 0.9178, 0.1132, 0.5327], ["O", 0.8948, 0.432, 0.6283], ["O", 0.43, 0.7982, 0.7838], ["O", 0.8976, 0.387, 0.5371], ["La", 0.9169, 0.6442, 0.8527], ["La", 0.0881, 0.0909, 0.5791], ["O", 0.6835, 0.6605, 0.7696], ["La", 0.1905, 0.8587, 0.6875], ["O", 0.312, 0.9723, 0.9552], ["O", 0.0665, 0.1317, 0.843], ["O", 0.4774, 0.3737, 0.8752], ["La", 0.5248, 0.7038, 0.719], ["La", 0.5297, 0.7306, 0.4843], ["Sc", 0.7792, 0.74, 0.5524], ["O", 0.6186, 0.1156, 0.4288], ["O", 0.0629, 0.0563, 0.4536], ["La", 0.7977, 0.257, 0.5822], ["O", 0.871, 0.0758, 0.7055], ["La", 0.7523, 0.488, 0.4871], ["O", 0.3822, 0.6961, 0.5311], ["La", 0.2756, 0.7603, 0.9285], ["La", 0.409, 0.011, 0.7501], ["O", 0.5272, 0.5849, 0.6517], ["La", 0.2041, 0.0743, 0.8967], ["La", 0.4631, 0.5815, 0.5811], ["O", 0.5515, 0.1195, 0.7131], ["O", 0.8013, 0.7479, 0.6108], ["La", 0.255, 0.7458, 0.8164], ["O", 0.1973, 0.0407, 0.6403], ["O", 0.2546, 0.2719, 0.9039], ["O", 0.4418, 0.3886, 0.5597], ["O", 0.6971, 0.9679, 0.8704], ["O", 0.5277, 0.5125, 0.4676], ["O", 0.4418, 0.1001, 0.8967], ["O", 0.7212, 0.8832, 0.5208], ["La", 0.0031, 0.5176, 0.9479], ["O", 0.4951, 0.8226, 0.949], ["O", 0.8713, 0.8678, 0.9813], ["La", 0.9311, 0.3078, 0.8512], ["O", 0.6413, 0.1428, 0.5623], ["O", 0.5363, 0.1883, 0.9631], ["O", 0.4621, 0.4768, 0.7278], ["O", 0.7132, 0.4139, 0.9579], ["O", 0.3972, 0.8558, 0.7005], ["O", 0.7447, 0.2697, 0.8898], ["La", 0.252, 0.4641, 0.8744], ["La", 0.2645, 0.0176, 0.4862], ["O", 0.311, 0.2089, 0.7758], ["O", 0.033, 0.6874, 0.7911], ["O", 0.1737, 0.486, 0.5236], ["O", 0.1222, 0.1115, 0.9729], ["O", 0.1223, 0.6271, 0.439], ["O", 0.2516, 0.5173, 0.8032], ["O", 0.1205, 0.2815, 0.7057], ["O", 0.6711, 0.6899, 0.8688], ["O", 0.2525, 0.5609, 0.6093], ["O", 0.9789, 0.8297, 0.6832], ["La", 0.9833, 0.2616, 0.4876], ["O", 0.2621, 0.8132, 0.4611], ["La", 0.7257, 0.1125, 0.7538], ["La", 0.9223, 0.2656, 0.677], ["La", 0.1718, 0.6932, 0.5117], ["O", 0.3579, 0.3593, 0.433], ["O", 0.1385, 0.9276, 0.531], ["Sc", 0.4969, 0.0088, 0.9448], ["La", 0.7597, 0.2165, 0.9528], ["La", 0.7435, 0.8071, 0.9229], ["O", 0.8033, 0.9029, 0.7875], ["La", 0.8963, 0.9842, 0.8417], ["O", 0.7173, 0.774, 0.6921], ["O", 0.3259, 0.6555, 0.8728], ["O", 0.1259, 0.2779, 0.6141], ["O", 0.3943, 0.3704, 0.9755]]}, "definitions": "The barrier for holes is the channel's valence edge less the insulator's, and that for electrons is the insulator's conduction edge less the channel's. By our own rule, the glass's valence edge passes over one filled level for every 20 anions, which in oxides usually puts it 0.2 to 0.7 eV under the highest, and with nitrogen can put it further. Its conduction edge passes over up to as many empty levels that are spread over fewer than ten atoms.", "run_times": ["r²SCAN and HSE06 on the channel's crystal in our DFT code (8 atoms): 49 s on 16 vCPUs (AMD EPYC).", "melt, quench and vibrations of the glass with PET-MAD, 6 runs (95 atoms): 1,626 to 1,825 s each on 4 vCPUs (AMD EPYC).", "r²SCAN relaxation of the glass in our DFT code, 6 runs (95 atoms): 167 to 710 s each on 16 vCPUs (AMD EPYC, Intel Xeon).", "levels of the glass in our DFT code, once with HSE06 and twice with dielectric-dependent PBE0, 6 runs (95 atoms): 281 to 521 s each on 16 vCPUs (AMD EPYC).", "melt and quench of the insulator on the channel with PET-MAD, 10 runs (210 atoms): 858 to 1,467 s each on 16 vCPUs (AMD EPYC).", "r²SCAN relaxation of the stack in our DFT code, 10 runs (210 atoms): 253 to 633 s each on 16 vCPUs (AMD EPYC, Intel Xeon)."]}